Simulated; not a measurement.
{"formula": "KPa2S5", "space_group": "Immm", "property": "relaxed structure and formation energy", "method": {"name": "r²SCAN+rVV10", "program": "dft", "known_error": "On compounds of Pa to Cm in our tests, with or without rVV10, it missed over 50 measured formation enthalpies by 0.07 to 0.08 eV per atom and 147 volumes by 2.2% on average. Its competing phases and elements may have used any of our builds. Put on one zero, their energies agreed within 0.13 meV per atom in nine of ten, but about one magnetic run in fifty ended in another state."}, "notes": ["A learned potential took the relaxation's first steps, and DFT finished it. No distortion of lower symmetry was looked for, except any that an order of spins or orbitals brings, so the crystal may be unstable against one.", "The values with spin–orbit coupling rest on a further run, with no atom moved and the spins started along c. All the others leave it out. With Pa to Cm we haven't tested the coupling's effect on the formation energy against measurement, and it can differ much between functionals and between programs.", "The hull is built from a list of measured and predicted phases of these elements, in the same method. Most of those were relaxed by a learned potential and then loosely by DFT, which in a few left the potential's cell as it was.", "In our tests the cohesive energies of Th to Cm missed by up to 1 eV per atom.", "The states at the Fermi level are averaged over about 0.1 eV.", "A label such as S1 counts that element's sites, in the structure's order.", "The formation energy is relative to bcc K, tetragonal Pa and orthorhombic S₈.", "Few compounds of Pa have been made, so a missing competing phase is likelier than usual.", "A partly filled 5f shell has several states in r²SCAN, and a calculation can end in one that is up to 0.1 eV per atom above the lowest, with another gap and another ranking of the magnetic orders.", "The moments on protactinium are the spins alone, without the orbital moment, which opposes the spin and is usually as large or larger. The real moments on protactinium, and their order, may be quite different, or they may vanish.", "Protactinium has no stable isotope, so this crystal is radioactive.", "r²SCAN+rVV10 can give a metal moments that are too large, or that the real one lacks, and can choose the wrong order."], "caution": "Some of these results are doubtful; see the notes after them.", "values": {"formation_energy_eV_per_atom": -1.851, "energy_above_hull_meV_per_atom": 39, "cohesive_energy_eV_per_atom": 5.6, "band_gap_eV": 0.0, "states_at_fermi_level_per_eV_per_atom": 0.28, "unenhanced_sommerfeld_coefficient_mJ_per_K2_per_mol_of_atoms": 0.67, "density_g_per_cm3": 5.54, "volume_Å3_per_atom": 24.8, "magnetic_order": "ferromagnetic", "kind_of_order_is_decided_in_this_method": false, "net_moment_μB_per_formula_unit": 1.0, "formation_energy_with_spin_orbit_eV_per_atom": -1.862, "band_gap_with_spin_orbit_eV": 0.0, "states_at_fermi_level_with_spin_orbit_per_eV_per_atom": 0.67, "dimensions_of_bonding": 3, "is_polar": false, "nearest_neighbours_Å": {"Pa–S": 2.62, "K–S": 3.41}, "neighbours": {"K": "10 S (2 at 3.41 and 8 at 3.44 Å)", "Pa": "7 S (1 at 2.62, 4 at 2.74 and 2 at 2.78 Å)", "S1": "2 Pa at 2.62 Å (180° apart) and 2 K at 3.41 Å", "S2": "3 Pa (2 at 2.74 and 1 at 2.78 Å) and 2 K at 3.44 Å"}, "lowest_mixture_of_other_formulas": [{"formula": "KPaS3", "space_group": "R-3", "share_of_atoms": 0.625, "formation_energy_eV_per_atom": -1.785, "structure_is_by_analogy": true}, {"formula": "PaS2", "space_group": "P-62m", "share_of_atoms": 0.375, "formation_energy_eV_per_atom": -1.935, "structure_is_by_analogy": true}], "energy_above_that_mixture_meV_per_atom": -10}, "structure": {"cell": {"a": 4.12, "b": 6.82, "c": 14.121}, "sites": [["K", "2a", 0, 0, 0], ["Pa", "4j", 0.5, 0, 0.3148], ["S", "2d", 0.5, 0, 0.5], ["S", "8l", 0, 0.2588, 0.3439]], "relaxed_in": "r²SCAN+rVV10", "before_relaxation": {"source": "a calculated one from the Alexandria database", "space_group": "Immm", "cell": {"a": 4.191, "b": 6.815, "c": 14.227}, "sites": [["K", "2a", 0, 0, 0], ["Pa", "4j", 0.5, 0, 0.3148], ["S", "2d", 0.5, 0, 0.5], ["S", "8l", 0, 0.2554, 0.3417]]}}, "notes_on_the_results": {"notes": ["Through its 7 S, Pa shares edges with 6 Pa, and a corner with 1 Pa. That count leaves out K.", "The crystal lies 39 meV per atom above another structure of this formula, one built by analogy with a form of SrU₂S₅, in space group P2_1/c. That structure has a formation energy of −1.890 eV per atom and 22.8 Å³ per atom, and is listed with 32 atoms in its primitive cell. On its own mesh of k-points, that structure's gap is zero in r²SCAN+rVV10 (a full calculation may find another magnetic order, and a gap that differs by about 1 eV).", "The relaxed crystal is itself among the listed phases, one from Alexandria.", "The magnetic order is undecided, since the lowest states are too close to rank with confidence.", "It has no gap, as the valence and conduction bands overlap, by at least 0.52 eV. r²SCAN puts the filled 5f levels of protactinium too high and the empty ones too low, which can close a gap, and then makes its magnetic order unreliable.", "With spin–orbit coupling it has no gap, as the valence and conduction bands, of both spins together, overlap by at least 0.28 eV. Without it there is none, as they overlap by at least 0.52 eV. The two overlaps come from different k-points, so a change in them needn't all be the coupling's. Spin–orbit coupling's change in the states at the Fermi level is so large that it may come from a sharp peak in the density of states, and is then unreliable."]}, "run_times": {"relaxation_and_ground_state": ["The learned potential PET-MAD, first guess at the structure, which DFT may not use (8 atoms): 10 s on 4 vCPUs (AMD EPYC).", "r²SCAN+rVV10 single point, 4 runs (spin-polarised): from 20 s (8 atoms, 240 k-points, light settings) to 1.8 min (8 atoms, 480 k-points) on 4 vCPUs, summing to 4.2 min.", "r²SCAN+rVV10 single point, 2 runs (16 atoms, 120 k-points, spin-polarised, light settings): 12 to 13 s each on one H100 GPU.", "r²SCAN+rVV10 relaxation (8 atoms, 192 k-points, spin-polarised, 6 steps): 14 s on one H100 GPU.", "r²SCAN+rVV10 single point (8 atoms, 240 k-points, light settings): 11 s on 4 vCPUs (Intel Xeon).", "r²SCAN+rVV10 single point, 11 runs (spin-polarised, light settings): from 6 s (8 atoms, 288 k-points) to 48 s (32 atoms, 108 k-points) on 16 vCPUs (Intel Xeon), summing to 3.3 min.", "r²SCAN+rVV10 single point with band energies (8 atoms, 480 k-points, bands at 193 k-points, spin-polarised): 10 s on one H100 GPU.", "r²SCAN+rVV10 single point with band energies, 3 runs (8 atoms, 480 k-points, spin-polarised): from 61 s (bands at 16 k-points) to 80 s (bands at 15 k-points) on 4 vCPUs, summing to 3.5 min.", "r²SCAN+rVV10 single point with density of states (8 atoms, 135 k-points, 1,080-point k-mesh for the density of states, spin-polarised): 71 s on 4 vCPUs (Intel Xeon Platinum 8488C).", "r²SCAN+rVV10+SOC single point with density of states (8 atoms, 135 k-points, 1,080-point k-mesh for the density of states): 15 s on one H100 GPU.", "r²SCAN+rVV10+SOC single point with band energies (8 atoms, 135 k-points, bands at 16 k-points): 4.5 min on 4 vCPUs (Intel Xeon Platinum 8488C).", "Together these used 1.8 vCPU-hours and 63 s of an H100."]}}